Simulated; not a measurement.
{"formula": "Ca2RuO4", "space_group": "Pbca", "property": "vacancy", "of": {"defect": "O vacancy", "site": ["O", "8c", 0.1897, 0.1965, 0.5295], "charge": 0}, "method": {"name": "r²SCAN supercell, relaxed in a fixed cell", "program": "dft", "known_error": "In 25 pure metals the vacancy's energy was 0.3 eV from the measured one on average and up to 1.1 eV off, and O's in twelve oxides 0.8 eV and up to 1.9; no alloy or metallic compound was checked, and of magnetic compounds only two oxides, whose O vacancies were 0.3 and 0.9 eV too high."}, "notes": ["It is in an antiferromagnetic supercell of 112 atoms that repeats every 11.5 Å.", "In the compound the chemical potential of O is at most its element's, and wherever it is lower, the vacancy costs less by as much.", "Only the neutral defect was calculated, though in a crystal with a gap a charged one may cost less.", "An element's sites are numbered in the order in which the structure lists them.", "The remaining notes are on the crystal's structure and ground state.", "r²SCAN can choose the wrong magnetic order, or give one to a crystal that really has none."], "caution": "The crystal's structure or ground state is in some doubt; see the notes after the results.", "structure": {"cell": {"a": 5.355, "b": 5.73, "c": 11.631}, "sites": [["Ca", "8c", -0.0004, 0.0677, 0.3532], ["Ru", "4a", 0, 0, 0], ["O", "8c", 0.0754, 0.0247, 0.8357], ["O", "8c", 0.1897, 0.1965, 0.5295]], "relaxed_in": "r²SCAN", "starting_structure": "a measured one from the Crystallography Open Database"}, "values": {"formation_energy_with_its_atom_put_in_its_element_eV": 4.02, "the_same_with_no_atom_moved_eV": 4.42, "element_as": "O₂ molecules", "change_of_net_moment_muB": 0.0}, "ground_state": {"method": "r²SCAN", "program": "dft", "energy_above_hull_meV_per_atom": 21, "magnetic_order": "antiferromagnetic"}, "notes_on_the_results": {"notes": ["Of the sites that DFT relaxed, the cheapest is O2.", "Relaxing moves the nearest atoms: 2 Ru by 0.15 Å inwards on average; 2 Ca by between 0.04 Å inwards and 0.14 Å outwards.", "The crystal's gap in r²SCAN is 0.56 eV, and the vacancy leaves no level deep in it, and no free electrons or holes. Its filled levels lie in the valence band or near it, so any electrons that it frees lie that low, which doesn't rule out a deep donor.", "A learned potential (PET-OMat) gave DFT its first guesses, and found no other low minimum by pushing the atoms around this vacancy. Also relaxed: O1, 0.68 eV higher (its largest move is O's 0.19 Å).", "The remaining notes are on the crystal's structure and ground state.", "Without a U, the gap in r²SCAN of a compound with moments on an open d shell can be several times too narrow.", "The ground state leaves out spin–orbit coupling, which is strong on Ru, and can change or remove the moments, and with them the order and any gap."]}, "run_times": {"this_property": ["The learned potential PET-OMat, relaxations of a supercell with a vacancy (111 atoms, 2 defect positions): 69 s on 16 vCPUs (AMD EPYC).", "r²SCAN relaxation in a fixed cell, 3 runs (8 k-points, spin-polarised): from 2.4 min (111 atoms, 5 steps) to 5.0 min (111 atoms, 6 steps) on 16 vCPUs (AMD EPYC), summing to 10 min.", "r²SCAN single point, 5 runs (spin-polarised): from 15 s (28 atoms, 32 k-points) to 8.0 min (111 atoms, 36 k-points) on 16 vCPUs, summing to 15 min.", "Together these used 6.9 vCPU-hours.", "Its runs, timed or not, include those on the perfect crystal, but not any shared ones behind its element's energy."]}}